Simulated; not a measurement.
{"fragment": "CH2CH2OH", "formula": "C2H5O", "covered_by": "N(CH3)2*, 5 in the cell, or 4.5 a nm²", "face": "Mo(110)", "about": "Part of a network of reactions for the thermal atomic layer deposition of Mo on itself. The slab was cut from the crystal at rev-vdW-DF2's lattice (a = 3.149 Å), and is 6.7 Å thick, with its lowest 50% of atoms held. In rev-vdW-DF2's tests of this slab with Cl, CO and an adatom, a finer k-mesh than the energies' moved an energy of adsorption by up to 0.03 eV (1.5%), a wider cell (where the site was the same) by 0.02 eV (0.8%), and more held layers by 0.02 eV (0.9%), where the percentages are of those energies' mean size. ", "method": "Plane-wave PAW DFT in our DFT code. rev-vdW-DF2 made the structures and vibrations, from starts that learned potentials proposed, and r²SCAN+rVV10, optB88-vdW and RPBE are single points on those structures. optB88-vdW is close kin to rev-vdW-DF2, so their agreement shows little. RPBE has no dispersion, so it binds large fragments too weakly, to the slab and to each other. A star marks what is adsorbed. Energies are electronic, with no zero-point energy unless they say so. PET-MAD ran with D3 dispersion. The slab is Mo64, with its lowest 32 atoms held, in a cell of 1.12 nm² by 25 Å, with a dipole correction. Its k-mesh is 2×2 shifted for structures and 3×3 for energies, which are extrapolated from a Gaussian smearing of 0.2 eV. Each energy had a search for lower electronic states. rev-vdW-DF2's also tested for a magnet, and the other methods have spin only where it found one. In a bond or a structure the slab's atoms are marked (s) and the layer's (l), and z is from the slab's highest atom under the layer alone. Atoms count as bonded within 1.22 times the sum of their covalent radii plus 0.1 Å, and hollows of different stacking aren't told apart. Wavenumbers are with the slab held still, so by the reduced mass the stretch of a bond to one of its atoms is too low, by up to about half where that atom is much the lighter. The layer is held still too, so the stretch of a heavy atom's bond to one of its light atoms can be several times too low. The layer's copies are spectators, and whatever the equation names is added to them. Every structure has that same count, which stay whole on the slab but are arranged anew, and its energy is taken against the layer alone, as its own search arranged it, which needn't be the lowest way. What is added can squeeze the spectators into the rest of a small cell, which can cost more than on a wide face at this coverage. Only a metal atom that is added, bare or in a complex, may bond to spectators, and not if one of its ligands is their like. Any other bond to one counts as another species, and so as another step. Whether such a layer would form, or last at a process's temperature, isn't tested here.", "the_layer_alone_in_rev-vdW-DF2": {"copies_by_their_bonds": {"N to 2 Mo": 3, "H to 1 Mo; N to 2 Mo": 2}}, "known_errors": ["Against 9 binding energies of H, O and small molecules on Ru, Rh and Ir, derived from measurements, the mean absolute error was 0.33 eV (29% of the mean size) in rev-vdW-DF2, 0.49 (43%) in r²SCAN+rVV10, 0.33 (29%) in optB88-vdW and 0.29 (25%) in RPBE. In rev-vdW-DF2, all of them were too strong. RPBE's error is mostly that of NH₃ and two alkanes, which it binds too weakly or not at all. In rev-vdW-DF2, 7 differences between them of over 0.2 eV (0.61 on average) were 25% off, and 100% had the right sign. So rev-vdW-DF2 missed our pass mark (0.2 eV and 25%, with differences under 50% off and 85% right in sign). Trends between faces are barely tested. No measured case had a halogen, a precursor or a large ligand, or was on Mo or a compound.", "That check is of clean faces. Among spectators only two values were checked, water's binding among O on Ru and CO's barrier to burning among O on Rh (with 0.44 of a layer, against the measured 0.5), and the mean absolute error was 0.18 eV (20% of the mean size) in rev-vdW-DF2, 0.33 (37%) in r²SCAN+rVV10, 0.18 (21%) in optB88-vdW and 0.27 (30%) in RPBE. These are too few for a pass.", "A lower arrangement may exist. A fragment that is no step's reactant has seldom had such a start.", "Of 161 random states and tops on covered faces, a search twice as long from another seed found one lower by over 0.1 eV for 29 (18%), by 1.12 eV at most, and only a higher one for 25. It found one for 1 of the 2 that had none.", "In 14 random cases with no spin in the narrower cells, VASP's r²SCAN+rVV10 gave the saddles' heights over their two ends within 0.008 eV of this program's on average (1.0% of their mean size), and 0.04 eV at worst."], "search": "The learned potential PET-MAD relaxed 72 starts, and then 48 changes to the lowest. One more had DFT's state on the clean face, held while the spectators settled. Some were set aside, as a spectator broke up (14 starts); it bonded to a spectator (6 starts); it broke up (2 starts). Another learned potential relaxed the lowest again. DFT relaxed 6 of the proposed structures.", "reaction": "2 CH4(g) + H2O(g) → CH2CH2OH* + 2.5 H2(g)", "its_energy_eV": {"covered": {"rev-vdW-DF2": 1.91, "r²SCAN+rVV10": 1.98, "optB88-vdW": 1.84, "RPBE": 3.45, "range": "1.61 eV, 70% of their mean size (0.14 eV without RPBE)", "signs": "agree"}, "clean": {"rev-vdW-DF2": 0.9, "r²SCAN+rVV10": 0.91, "optB88-vdW": 0.89, "RPBE": 2.19}}, "rise_from_the_clean_face_eV": {"rev-vdW-DF2": 1.01, "r²SCAN+rVV10": 1.07, "optB88-vdW": 0.95, "RPBE": 1.26, "range": "0.31 eV, 29% of their mean size (0.12 eV without RPBE)", "signs": "agree"}, "in_rev-vdW-DF2": {"bonded": "C to 3 Mo; H to 1 Mo (×2)", "bonded_on_the_clean_face": "C to 2 Mo; H to 1 Mo; O to 2 Mo", "bonds_to_the_slab_Å": {"C1–Mo(s)": [2.23, 2.52, 2.6], "H2–Mo(s)": [2.11], "H3–Mo(s)": [2.08]}, "own_bonds_Å": {"C1–H2": 1.12, "C1–H3": 1.15, "C1–C4": 1.53, "C4–H5": 1.1, "C4–H6": 1.1, "C4–O7": 1.45, "O7–H8": 0.97}, "bader_charge_e": -0.56, "bader_charges_e": {"C1": -0.42, "H2": -0.02, "H3": -0.08, "C4": 0.47, "H5": -0.01, "H6": 0.01, "O7": -1.04, "H8": 0.52}, "work_function_eV": {"the_layer_alone": 3.07, "with_it": 3.31}, "wavenumbers_cm-1": "56 76 122 184 246 294 313 557 588 886 914 954 1108 1199 1241 1281 1316 1328 1421 2452 2774 2948 2997 3652", "to_the_nearest_spectators_Å": ["H5–H(l) 1.81", "H3–H(l) 2.12", "H2–N(l) 2.14"], "structure_Å": "C1 0.00 0.00 1.51; H2 1.04 0.34 1.76; H3 0.06 -1.14 1.65; C4 -0.82 0.48 2.71; H5 -1.87 0.19 2.58; H6 -0.78 1.58 2.76; O7 -0.31 0.03 3.98; H8 -0.45 -0.94 4.02; Mo(s) -0.95 0.84 -0.33; Mo(s) 0.04 -1.70 -0.35; Mo(s) 1.84 0.83 -0.13; H(l) -3.60 -0.01 3.07; H(l) 1.55 -2.54 2.20; N(l) 3.15 0.66 1.64"}, "run_times": ["a search for a fragment's layers with the learned potential PET-MAD (136 atoms): 2,316 s on 16 vCPUs (AMD EPYC).", "anneals by molecular dynamics, and relaxations with a learned potential, and not DFT (109 atoms): 113 s on one shared H100.", "relaxations with a learned potential, and not DFT, 2 runs (109 to 117 atoms): 2 s each on one shared H100.", "rev-vdW-DF2 relaxation of a slab in our DFT code, 11 runs (109 to 117 atoms): 74 to 531 s each on 16 vCPUs (AMD EPYC, Intel Xeon).", "rev-vdW-DF2 single point on a slab in our DFT code, with a search for lower electronic states, 3 runs (109 to 117 atoms): 50 to 376 s each on 16 vCPUs (AMD EPYC).", "a search for a fragment's poses with the learned potential PET-MAD (72 atoms): 413 s on 16 vCPUs (AMD EPYC).", "a search for a fragment's poses among spectators with the learned potential PET-MAD (117 atoms): 899 s on 16 vCPUs (AMD EPYC).", "a search for spectators' places around a held fragment with the learned potential PET-MAD (117 atoms): 174 s on 16 vCPUs (AMD EPYC).", "r²SCAN+rVV10 single point on a slab in our DFT code, with a search for lower electronic states, 2 runs (109 to 117 atoms): 133 to 161 s each on 16 vCPUs (AMD EPYC).", "optB88-vdW single point on a slab in our DFT code, with a search for lower electronic states, 2 runs (109 to 117 atoms): 53 to 122 s each on 16 vCPUs (AMD EPYC, Intel Xeon).", "RPBE single point on a slab in our DFT code, with a search for lower electronic states, 2 runs (109 to 117 atoms): 45 to 51 s each on 16 vCPUs (AMD EPYC).", "rev-vdW-DF2 force constants of an adsorbate by finite differences in our DFT code, 2 runs (117 atoms): 461 to 576 s each on 16 vCPUs (AMD EPYC, Intel Xeon)."]}